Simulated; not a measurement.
{"fragment": "AlFI2", "formula": "AlFI2", "face": "Ni₂Al₃(10-11)", "about": "Part of a network of reactions for the thermal atomic layer deposition of Ni2Al3 on itself. The slab was cut from the crystal at rev-vdW-DF2's lattice (a = 4.023, c = 4.895 Å), and is 8.5 Å thick, with its lowest 56% of atoms held and Al outermost. In rev-vdW-DF2 it had the lowest surface energy of 27 endings of 9 low-index faces that aren't polar, each in its smallest cell, at chemical potentials midway between those of the film's equilibria with its two neighbouring solids. In rev-vdW-DF2's tests of this slab with Cl, CO and an adatom, a finer k-mesh than the energies' moved an energy of adsorption by up to 0.01 eV (0.9%), a wider cell (where the site was the same) by 0.01 eV (0.9%), and more held layers by 0.04 eV (2.9%), where the percentages are of those energies' mean size.", "method": "Plane-wave PAW DFT. rev-vdW-DF2 made the structures and vibrations, from starts that learned potentials proposed, and r²SCAN+rVV10, optB88-vdW and RPBE are single points on those structures. optB88-vdW is close kin to rev-vdW-DF2, so their agreement shows little, and RPBE has no dispersion, so it binds large fragments too weakly. A star marks what is adsorbed. Each fragment is alone in its cell on a clean face, where a film that grows is crowded and rough. Energies are electronic, with no zero-point energy unless they say so. The slab is Al60Ni30, with its lowest 50 atoms held, in a cell of 1.21 nm² by 27.5 Å, with a dipole correction. Its k-mesh is 2×2 shifted for structures and 3×3 for energies, which are extrapolated from a Gaussian smearing of 0.2 eV. Each energy had a search for lower electronic states. rev-vdW-DF2's also tested for a magnet, and the other methods have spin only where it found one. Free molecules and solids were relaxed in rev-vdW-DF2 too, in cells and meshes of their own, and each method has one cutoff for them and the slab. Atoms count as bonded within 1.22 times the sum of their covalent radii plus 0.1 Å, and hollows of different stacking aren't told apart. Wavenumbers are with the slab held still, so by the reduced mass the stretch of a bond to one of its atoms is too low, by up to about half where that atom is much the lighter.", "search": "The learned potential PET-MAD relaxed 112 starts, which were made by docking it at random sites. It then tried 64 changes to the lowest. Another learned potential relaxed 144 more starts. DFT relaxed 5 of the proposed structures.", "known_errors": ["Against 9 binding energies of H, O and small molecules on Ru, Rh and Ir, derived from measurements, the mean absolute error was 0.33 eV (29% of the mean size) in rev-vdW-DF2, 0.49 (43%) in r²SCAN+rVV10, 0.33 (29%) in optB88-vdW and 0.29 (25%) in RPBE. In rev-vdW-DF2, all of them were too strong. RPBE's error is mostly that of NH₃ and two alkanes, which it binds too weakly or not at all. In rev-vdW-DF2, 7 differences between them of over 0.2 eV (0.61 on average) were 25% off, and 100% had the right sign. So rev-vdW-DF2 missed our pass mark (0.2 eV and 25%, with differences under 50% off and 85% right in sign). Trends between faces are barely tested. No measured case had a halogen, a precursor or a large ligand, or was on Mo or a compound.", "In all 26 whole reactions that were checked against tabulated enthalpies (of metal halides, carbonyls and RuO₄), all four methods put the way from the gaseous precursor to the film too far uphill, by a mean 1.6 to 1.9 eV a molecule (47% to 57% of the mean size). Their spread doesn't show this error, and how it's shared among the steps is unknown.", "A random 75 early fragments were searched again, about three times as hard and from another seed. In rev-vdW-DF2 that found a state over 0.1 eV lower (3% of a mean formation energy) in 6 of them, by at most 0.8 eV. The larger ones among them had had about 50 to 65 starts on PET-MAD, where later ones have 112."], "first_starts_that_became_something_else_on_PET-MAD": {"AlFI* + I*": 32, "AlF* + 2 I*": 7, "AlI2* + F*": 1, "AlI* + F* + I*": 1}, "adsorption_energy_eV": {"reaction": "AlFI2(g) → AlFI2*", "rev-vdW-DF2": -2.79, "r²SCAN+rVV10": -2.89, "optB88-vdW": -2.87, "RPBE": -1.95, "range": "0.94 eV, 36% of their mean size (0.10 eV without RPBE)", "signs": "agree"}, "formation_energy_eV": {"reaction": "Al(solid) + HF(g) + 2 HI(g) → AlFI2* + 1.5 H2(g)", "rev-vdW-DF2": -5.83, "r²SCAN+rVV10": -6.04, "optB88-vdW": -6.18, "RPBE": -4.91, "range": "1.27 eV, 22% of their mean size (0.35 eV without RPBE)", "signs": "agree"}, "desorption": {"about": "Whole, by detailed balance with an ideal gas, assuming that every collision sticks with no barrier, on 15 sites a nm². It may react sooner. The adsorbate's atoms vibrate harmonically on a rigid slab, with imaginary modes and those under 50 cm⁻¹ raised to that, which understates the entropy of what is loosely bound.", "°C": [200, 300, 400], "rev-vdW-DF2_zero_point_change_on_adsorbing_eV": 0.01, "free_energy_of_adsorption_at_10_Pa_eV": {"rev-vdW-DF2": [-1.45, -1.19, -0.93], "r²SCAN+rVV10": [-1.55, -1.29, -1.03], "optB88-vdW": [-1.53, -1.27, -1.01], "RPBE": [-0.62, -0.36, -0.09]}, "log10_rate_constant_per_s": {"rev-vdW-DF2": [-11.8, -6.8, -3.4], "r²SCAN+rVV10": [-12.9, -7.7, -4.1], "optB88-vdW": [-12.6, -7.5, -3.9], "RPBE": [-2.9, 0.5, 2.9], "range": [10.0, 8.2, 7.0], "range_without_RPBE": [1.1, 0.9, 0.7]}}, "in_rev-vdW-DF2": {"bonded": "Al to 1 Al; I to 1 Al (×2)", "bonds_to_the_slab_Å": {"Al1–Al(s)": [2.53], "I3–Al(s)": [2.78], "I4–Al(s)": [2.78]}, "own_bonds_Å": {"Al1–F2": 1.67, "Al1–I3": 2.74, "Al1–I4": 2.74}, "bader_charge_e": -1.2, "bader_charges_e": {"Al1": 1.16, "F2": -0.89, "I3": -0.74, "I4": -0.74}, "work_function_eV": {"clean": 3.87, "with_it": 4.62}, "largest_move_of_a_slab_atom_Å": 0.26, "wavenumbers_cm-1": "24 33 41 56 80 87 106 115 160 230 269 781", "poses_and_their_eV_above_it_on_the_structures_mesh": [["Al to 1 Al; I to 1 Al (×2)", 0.0], ["Al to 2 Al; F to 1 Al; I to 1 Al", 0.01], ["Al to 2 Al; F to 1 Al; I to 1 Al", 0.19], ["Al to 2 Al; F to 1 Al; I to 2 Al; I to 1 Al", 0.2], ["Al to 4 Al and 1 Ni; F to 1 Al; I to 1 Al (×2)", 0.53]], "structure_Å": "Al1 0.00 0.00 2.61; F2 0.51 0.85 3.95; I3 1.00 -2.54 2.90; I4 -2.70 -0.33 2.91; Al(s) 0.17 0.28 0.09; Al(s) 0.70 -2.72 0.14; Al(s) -2.73 -0.67 0.14"}, "run_times": ["a search for a fragment's poses with the learned potential PET-MAD (94 atoms): 537 s on 16 vCPUs (AMD EPYC).", "relaxations with a learned potential, and not DFT (94 atoms): 19 s on one shared H100.", "rev-vdW-DF2 relaxation of a slab, 6 runs (90 to 94 atoms): 31 to 274 s each on 16 vCPUs (AMD EPYC, Intel Xeon).", "rev-vdW-DF2 single point on a slab, with a search for lower electronic states, 4 runs (90 to 94 atoms): 22 to 587 s each on 16 vCPUs (AMD EPYC, Intel Xeon).", "r²SCAN+rVV10 single point on a slab, with a search for lower electronic states, 2 runs (90 to 94 atoms): 209 to 309 s each on 16 vCPUs (Intel Xeon).", "optB88-vdW single point on a slab, with a search for lower electronic states, 2 runs (90 to 94 atoms): 95 to 123 s each on 16 vCPUs (Intel Xeon).", "RPBE single point on a slab, with a search for lower electronic states, 2 runs (90 to 94 atoms): 37 to 205 s each on 16 vCPUs (AMD EPYC, Intel Xeon).", "rev-vdW-DF2 force constants of an adsorbate by finite differences in the DFT code (94 atoms): 705 s on 16 vCPUs (AMD EPYC)."]}